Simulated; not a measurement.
{"formula": "Fe3Co", "space_group": "Cmmm", "property": "magnetic ground state among collinear orders", "method": {"name": "r²SCAN", "program": "dft", "known_error": "On metals of V to Ni other than oxides and halides in our tests, it told rightly whether a magnet has a net moment or is an antiferromagnet in 82 of 96, made strong magnets' net moments 14% too large on average, and gave moments to 13 of 22 that have no magnetic order. Its competing phases and elements may have used one too. Put on one zero, their energies agreed within 0.13 meV per atom in nine of ten, but about one magnetic run in fifty ended in another state."}, "notes": ["The moments are spins alone, and a site's is that within a sphere whose radius is about 0.4 of its atom's shortest bond.", "A label such as Fe1 counts that element's sites, in the structure's order.", "Moments that are too large can reverse the polarisation's sign, as they do in iron.", "r²SCAN puts the magnetic metals Cr, Fe and Co too low in energy beside many of their compounds, so one that has been made can seem unstable, most of all where that element is among its competing phases.", "In our tests r²SCAN made most magnetic metals' net moments too large, a few by over half. A weak moment can be several times too large, and even a large one may not be real."], "caution": "Some of these results are doubtful; see the notes after them.", "structure": {"cell": {"a": 5.706, "b": 11.34, "c": 2.835}, "sites": [["Fe", "4e", 0.25, 0.25, 0], ["Fe", "4g", 0.2448, 0, 0], ["Fe", "4j", 0, 0.3758, 0.5], ["Co", "4j", 0, 0.1258, 0.5]], "relaxed_in": "r²SCAN", "starting_structure": "a calculated one from the Alexandria database"}, "values": {"magnetic_order": "ferromagnetic", "kind_of_order_is_decided_in_this_method": true, "net_moment_μB_per_formula_unit": 9.78, "magnetisation_T": 2.48, "site_moments_μB": {"Fe1": 2.87, "Fe2": 2.88, "Fe3": 2.7, "Co": 1.91}, "spin_polarisation_at_fermi_level_percent": -33, "list_of_orders": [{"order": "parallel spins", "energy_meV_per_magnetic_atom": 0}, {"order": "spins opposed in half of the Co–Fe2 pairs at 2.45 Å, half of the Co–Fe1 pairs at 2.46 Å and none of the Co–Fe3 pairs at 2.85 Å", "energy_meV_per_magnetic_atom": 352}, {"order": "spins opposed in half of the Co–Fe2 pairs at 2.45 Å, half of the Co–Fe1 pairs at 2.46 Å and all of the Co–Fe3 pairs at 2.85 Å", "energy_meV_per_magnetic_atom": 361}, {"order": "spins opposed in all of the Co–Fe2 pairs at 2.45 Å, none of the Co–Fe1 pairs at 2.46 Å and all of the Co–Fe3 pairs at 2.85 Å", "energy_meV_per_magnetic_atom": 379}]}, "measured": ["Measured on Fe3Co (phase not stated): saturation magnetisation 2.504 T (298 K).", "Measured on Fe0.75Co0.25 (alloy, Im-3m): saturation moment per atom 2.45 μB (magnetization)."], "ground_state": {"method": "r²SCAN", "program": "dft", "energy_above_hull_meV_per_atom": 4}, "notes_on_the_results": {"notes": ["By their coarse meshes of k-points, the list's energies can be several meV off.", "The polarisation is averaged over about 0.1 eV, and is negative since it favours the minority spin.", "This is the lowest state found from 35 collinear starts. The list's distances and energies, per Fe or Co atom, are from rougher runs with fewer k-points, on the structure relaxed from parallel spins. With the two compared states relaxed and with the full k-points, the best other state lies 323 meV per Fe or Co atom higher. The list leaves out further states, from +365 up."]}}